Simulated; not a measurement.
{"formula": "As2TeSe6", "space_group": "C2/m", "property": "orbital make-up of the electronic states", "method": {"name": "r²SCAN+rVV10, with Löwdin's projections of the states", "program": "our DFT code", "known_error": "In our tests on 61 crystals, our DFT code and VASP agreed within 0.05 eV on a centre and 1 point on a share nine times in ten, but another choice of orbitals often changes a share by 10 to 60% of itself, and typically moves a centre by 0.1 eV, or by 0.3 for an early metal's d and 0.7 for a metal's p."}, "notes": ["Our DFT code projects the states on free atoms' orbitals, made orthogonal by Löwdin's method, and our own script averages over energy, so counts and shares are approximate.", "A shell's centre is the mean energy of the middle 80% of its filled states, over all its element's atoms, and its marks are the means around their 10% and 90% points. Its count includes its share of the bonds, so a formally empty shell has one too.", "Energies are from the Fermi level, and states are counted down to −17 eV. A shell may have gaps between its marks, so its centre is a mean and needn't be a level. Weight in a distant band can pull a mark far out, and the centre too.", "Densities of states are of both spins, and are converged to about 5%, except beside narrow peaks and in dips. Those at the Fermi level are averaged over about 0.1 eV, so beside a steep edge they take in its tail.", "The rest of the states lies in shells that aren't named, such as most elements' outer s, or in no orbital, as between the atoms.", "These states are calculated without spin–orbit coupling, which would split Se 4p and Te 5p."], "structure": {"cell": {"a": 16.197, "b": 3.712, "c": 7.489, "beta": 103.82}, "sites": [["As", "4i", 0.3286, 0, 0.6611], ["Te", "2a", 0, 0, 0], ["Se", "4i", 0.1662, 0, 0.5869], ["Se", "4i", 0.1763, 0, 0.0881], ["Se", "4i", 0.4977, 0, 0.2709]], "relaxed_in": "r²SCAN+rVV10", "starting_structure": "a calculated one from the Alexandria database"}, "values": {"filled_shells": {"As 4s": {"electrons_per_atom": 1.8, "centre_eV": -10.62, "lower_mark_eV": -14.9, "upper_mark_eV": -2.8}, "As 4p": {"electrons_per_atom": 2.8, "centre_eV": null, "lower_mark_eV": null, "upper_mark_eV": -2.3}, "Te 5s": {"electrons_per_atom": 1.9, "centre_eV": -11.88, "lower_mark_eV": -15.4, "upper_mark_eV": -4.0}, "Te 5p": {"electrons_per_atom": 3.2, "centre_eV": null, "lower_mark_eV": null, "upper_mark_eV": -2.7}, "Se 4p": {"electrons_per_atom": 4.3, "centre_eV": -2.68, "lower_mark_eV": -6.4, "upper_mark_eV": -0.7}}, "states_at_the_fermi_level_per_eV_per_atom": 0.43, "mean_states_per_eV_per_atom_in_ranges_from_the_fermi_level": {"−1.5 to 0 eV": 0.7, "−0.3 to 0 eV": 0.42, "0 to 0.3 eV": 0.44, "0 to 1.5 eV": 0.15}, "shares_at_the_fermi_level_percent": {"Se 4p": 79, "As 4s": 12, "Te 5s": 3, "As 4p": 2, "Te 5p": 2, "the rest": 3}, "states_at_the_fermi_level_per_eV_per_atom_of_its_element": {"As 4s": 0.23, "As 4p": 0.037, "Te 5s": 0.12, "Te 5p": 0.059, "Se 4p": 0.51}}, "ground_state": {"method": "r²SCAN+rVV10", "program": "our DFT code", "energy_above_hull_meV_per_atom": 80, "magnetic_order": "none"}, "notes_on_the_results": {"notes": ["Part of As 4p lies far down, among the s bands, which pull its lower mark down to −12.3 eV, and can pull its centre too, which comes out at −4.88 eV, so neither is given as a value.", "Part of Te 5p lies far down, among the s bands, which pull its lower mark down to −11.4 eV, and can pull its centre too, which comes out at −5.19 eV, so neither is given as a value.", "Within 1.5 eV of the Fermi level the density of states, per eV and atom and averaged over about 0.1 eV, is highest (1.02) at −0.95 eV. It stays above half of that from −2.78 to −0.58 eV, which reaches beyond those 1.5 eV. Unaveraged, it is under 0.002, as in a gap or a very light band, from about +0.68 to +1.38 eV."]}, "run_times": {"this_property": ["Our DFT code, r²SCAN+rVV10 single point with density of states (9 atoms, 500 k-points, 2,916-point k-mesh for the density of states): 67 s on 16 vCPUs (AMD EPYC)."]}}